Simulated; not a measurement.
{"formula": "LaTaO4", "space_group": "Cmc2_1", "property": "electronic permittivity and Born charges", "method": {"name": "HSE06 perturbation theory, with the ions held, on the structure from r²SCAN", "program": "dft", "known_error": "In our tests of HSE06 on 19 crystals without moments, the electronic permittivity was typically 2% from the measured one, and at worst 35% too low."}, "notes": ["The indices and the reflectance, at normal incidence, hold well below the gap and above the vibrations, and the polarisability is by Clausius and Mossotti's relation. A single permittivity is a mean over directions, and the single index and the reflectance follow from the mean electronic permittivity. The principal indices are listed lowest first, and the birefringence is their spread.", "Tensors have x along a and y in the plane of a and b, and a Born tensor is that of the atom at its site's listed position, with a row for each direction of the field. An element's sites are numbered in the structure's order.", "The structure's stability wasn't tested in HSE06.", "The values leave out spin–orbit coupling.", "The remaining notes are on the crystal's structure and ground state.", "In a wide-gap oxide of Ti, V, Nb, Ta, Mo or W, the gap in r²SCAN is typically 0 to 15% below the measured edge of absorption, by our tests."], "values": {"electronic_permittivity": 4.37, "refractive_index": 2.09, "principal_refractive_indices": [2.067, 2.08, 2.12], "birefringence": 0.053, "reflectance_below_the_gap": 0.124, "electronic_polarisability_Å3_per_formula_unit": 10.4, "electronic_permittivity_tensor": [[4.5, 0, 0], [0, 4.27, 0], [0, 0, 4.33]], "born_charges_e": [{"site": "La", "mean": 4.32, "tensor": [[4.43, 0, 0], [0, 4.05, 0.51], [0, 0.41, 4.48]]}, {"site": "Ta", "mean": 6.94, "tensor": [[7.63, 0, 0], [0, 6.76, 0.41], [0, -0.47, 6.43]]}, {"site": "O1", "mean": -2.97, "tensor": [[-5.81, 0, 0], [0, -1.36, -0.12], [0, -0.28, -1.73]]}, {"site": "O2", "mean": -2.86, "tensor": [[-2.49, 0, 0], [0, -3.28, 0.16], [0, 0.24, -2.81]]}, {"site": "O3", "mean": -2.61, "tensor": [[-2.09, 0, 0], [0, -2.48, -1.04], [0, -1.02, -3.26]]}, {"site": "O4", "mean": -2.82, "tensor": [[-1.66, 0, 0], [0, -3.69, -1.62], [0, -1.61, -3.11]]}]}, "measured": ["Measured on LaTaO4 (monoclinic P21/c): electronic permittivity 4.63 (ceramic, 300 K, infrared reflectivity fit)."], "structure": {"cell": {"a": 3.952, "b": 14.714, "c": 5.648}, "sites": [["La", "4a", 0, 0.1712, 0], ["Ta", "4a", 0, 0.4149, 0.047], ["O", "4a", 0, 0.0865, 0.5798], ["O", "4a", 0, 0.301, 0.2534], ["O", "4a", 0, 0.3368, 0.78], ["O", "4a", 0, 0.4693, 0.3898]], "relaxed_in": "r²SCAN", "starting_structure": "a measured one from the Crystallography Open Database"}, "ground_state": {"method": "r²SCAN", "program": "dft", "energy_above_hull_meV_per_atom": 0, "magnetic_order": "none"}, "run_times": {"this_property": ["HSE06 single point (12 atoms, 20 k-points): 24 s on 16 vCPUs (AMD EPYC).", "HSE06 DFPT permittivity and Born charges with their ground state, 2 runs (12 atoms): 3.4 min (20 k-points) and 6.5 min (72 k-points) on 16 vCPUs (AMD EPYC).", "Together these used 2.7 vCPU-hours."]}}